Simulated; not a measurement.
{"material": "amorphous Sn₄₅Ga₃₈In₁₇ oxide", "family": "amorphous oxide semiconductors", "design": {"base": "Sn", "second": "In", "second_percent": 17, "third": "Ga", "third_percent": 38, "fourth": null, "fourth_percent": 0}, "nominal_atomic_percent": {"Ga": 13.94, "In": 6.24, "O": 63.3, "Sn": 16.51}, "method": "One cell of this glass, which learned potentials quenched from the melt and DFT then relaxed. One cell's values scatter about the glass's. Springs kept the hot anions from pairing. So fast a quench leaves more disorder than a real glass has, and the composition may really crystallise or unmix. VASP then calculated the cells in r²SCAN+rVV10 at one k-point, without spin. A cell counts as relaxed if no force is over 0.15 eV/Å. A learned potential proposes how the ions follow a strain or a field, and directions in which it slides are pinned. That can leave one cell's modulus a fifth too high. The moduli are Voigt's averages, an upper bound. Neighbours are counted within 1.32 times the cation's usual distance to its three nearest anions, and their means are over the cations. The mean bond length averages each kind of bond's median. The formation energy is from the elements' crystals and molecules, whose runs had their own cutoff and k-meshes, with no correction. The electrons' responses are plain r²SCAN's. The spectrum is of independent electrons on a finer mesh, with the empty bands raised by HSE06's shift. Tauc's line is fitted where α is 30,000 to 200,000 per cm, and no gap is given where it ends well below the cells' lowest transitions. The index is at 633 nm, from ε∞ in a finite field, with that spectrum's dispersion.", "check_against_measurements": {"summary": "Against measurements on dense films and bulk glasses of oxides and oxynitrides, this method's mean error, and its root-mean-square error in a change, were: density 1% low and 5% (45 cases); Young's modulus 18% low and 21% (29 cases); index 1% high and 3% (34 cases); dielectric constant κ 3% low and 37% (76 cases); Tauc gap 13% low and 23% (31 cases, and 1 with no value). Over amorphous materials of all sorts, they were 1% high and 2% for 50 bond lengths, and 1% high and 13% for 53 coordination numbers. No formation energy or thermal conductivity was compared.", "properties": {"density": {"bar": "met", "least_change_taken_as_resolved": "12%"}, "Young's modulus": {"bar": "missed, with an error in a change of 21% (23% among films), against a bar of 11% and 64% for predicting no change", "least_change_taken_as_resolved": "26%"}, "refractive index": {"bar": "missed, with an error in a change of 4.1% among films, against a bar of 3.5% and 19% for predicting no change", "least_change_taken_as_resolved": "7%"}, "dielectric constant κ": {"bar": "missed, with an error in a change of 37% (45% among films), against a bar of 15% and 90% for predicting no change", "least_change_taken_as_resolved": "57%"}, "mean bond length": {"bar": "missed, with an error in a change of 2.7% among films, against a bar of 2% and 22% for predicting no change", "least_change_taken_as_resolved": "4%"}, "mean coordination number": {"bar": "missed, with an error in a change of 13% (15% among films), against a bar of 10% and 69% for predicting no change", "least_change_taken_as_resolved": "17%"}}}, "atoms_in_the_cell": {"Ga": 14, "In": 6, "O": 64, "Sn": 17}, "density_g_per_cm3": 6.194, "youngs_modulus_gpa": 127.109, "mean_coordination": 5.27, "mean_bond_length_angstrom": 2.024, "formation_energy_ev_per_atom": -1.849, "bulk_modulus_gpa": 115.612, "shear_modulus_gpa": 48.266, "failures": [], "structure_from_the_learned_potential": {"cubic_cell_side_angstrom": 10.816, "positions_angstrom": {"Ga": [[10.653, 0.984, 8.583], [1.844, 3.674, 10.29], [1.213, 2.895, 4.082], [0.744, 3.598, 7.372], [3.113, 1.51, 8.648], [7.989, 6.19, 0.059], [9.372, 3.828, 2.255], [4.883, 7.46, 2.688], [5.227, 0.129, 7.046], [5.946, 4.53, 2.195], [8.246, 1.473, 0.183], [8.374, 0.791, 6.36], [10.519, 5.971, 8.945], [3.67, 1.467, 4.648]], "In": [[0.332, 1.019, 1.72], [6.089, 6.314, 5.448], [9.741, 8.358, 6.579], [9.3, 9.07, 10.044], [7.264, 9.225, 4.821], [1.46, 9.038, 8.861]], "O": [[10.448, 7.219, 4.675], [7.217, 4.578, 5.912], [0.114, 10.44, 9.72], [10.15, 1.204, 6.819], [3.05, 10.517, 8.958], [1.501, 9.601, 4.3], [0.286, 3.917, 5.423], [4.156, 5.402, 9.409], [5.304, 2.406, 5.055], [9.158, 5.443, 1.38], [5.716, 10.033, 8.544], [7.6, 7.704, 6.293], [3.94, 10.568, 5.739], [7.954, 7.953, 3.355], [7.161, 3.212, 2.618], [5.626, 8.742, 1.546], [2.298, 0.152, 2.014], [0.71, 7.138, 2.163], [8.872, 5.214, 9.52], [5.289, 8.206, 4.533], [2.042, 4.901, 6.968], [7.627, 7.598, 9.717], [9.063, 4.929, 3.783], [2.9, 2.676, 3.316], [1.905, 5.326, 0.305], [1.369, 2.037, 8.266], [8.784, 7.853, 1.027], [2.298, 5.39, 4.161], [5.205, 7.349, 7.196], [7.045, 2.712, 10.389], [2.591, 8.726, 0.29], [3.508, 2.983, 9.668], [6.331, 4.254, 8.492], [8.516, 9.442, 8.048], [4.637, 3.474, 1.277], [4.7, 0.757, 0.232], [10.753, 7.65, 9.612], [7.427, 10.667, 3.179], [1.995, 1.626, 5.506], [0.496, 3.956, 2.58], [10.561, 6.474, 7.134], [0.696, 9.577, 6.947], [0.605, 4.351, 9.124], [9.371, 1.917, 9.538], [2.442, 7.203, 8.776], [6.68, 0.052, 5.913], [7.398, 2.103, 7.416], [8.289, 2.05, 4.872], [6.4, 5.299, 0.527], [9.266, 10.091, 5.358], [2.635, 7.348, 6.074], [3.212, 8.276, 3.066], [0.059, 1.43, 3.8], [9.604, 3.796, 7.346], [4.791, 0.907, 3.13], [5.778, 5.912, 3.365], [4.896, 7.966, 9.893], [3.795, 6.261, 1.637], [1.739, 2.258, 0.631], [7.967, 10.483, 0.246], [10.612, 9.827, 1.705], [9.373, 2.149, 1.476], [4.639, 4.911, 6.284], [4.568, 1.785, 7.529]], "Sn": [[3.308, 8.85, 4.969], [8.223, 3.43, 8.788], [1.054, 6.058, 5.573], [5.799, 3.325, 6.76], [1.584, 9.075, 2.152], [6.702, 8.293, 8.165], [6.633, 1.623, 3.705], [9.582, 6.857, 2.839], [4.421, 9.79, 10.351], [7.511, 9.245, 1.77], [3.612, 6.115, 7.533], [0.456, 0.146, 5.375], [5.308, 3.901, 10.205], [3.34, 6.837, 10.57], [8.998, 3.854, 5.439], [3.557, 1.684, 1.614], [1.893, 5.472, 2.277]]}}, "structure_relaxed_by_dft": {"cubic_cell_side_angstrom": 10.806, "positions_angstrom": {"Ga": [[10.645, 0.97, 8.577], [1.837, 3.661, 10.28], [1.21, 2.895, 4.077], [0.744, 3.59, 7.36], [3.113, 1.505, 8.639], [7.976, 6.191, 0.053], [9.334, 3.812, 2.263], [4.883, 7.453, 2.686], [5.222, 0.141, 7.043], [5.938, 4.528, 2.193], [8.225, 1.468, 0.185], [8.367, 0.77, 6.38], [10.506, 5.964, 8.938], [3.674, 1.477, 4.653]], "In": [[0.324, 1.003, 1.7], [6.094, 6.314, 5.444], [9.736, 8.354, 6.583], [9.279, 9.077, 10.018], [7.27, 9.218, 4.815], [1.461, 9.028, 8.871]], "O": [[10.44, 7.227, 4.663], [7.212, 4.575, 5.898], [0.12, 10.434, 9.75], [10.148, 1.217, 6.807], [3.056, 10.497, 8.956], [1.508, 9.596, 4.303], [0.284, 3.911, 5.421], [4.171, 5.403, 9.389], [5.312, 2.42, 5.043], [9.125, 5.43, 1.386], [5.715, 10.038, 8.549], [7.603, 7.692, 6.294], [3.931, 10.56, 5.737], [7.945, 7.934, 3.349], [7.183, 3.218, 2.624], [5.622, 8.746, 1.54], [2.296, 0.134, 2.005], [0.706, 7.116, 2.166], [8.862, 5.198, 9.519], [5.293, 8.22, 4.523], [2.046, 4.899, 6.958], [7.642, 7.583, 9.654], [9.067, 4.936, 3.799], [2.903, 2.678, 3.309], [1.903, 5.328, 0.292], [1.367, 2.034, 8.275], [8.767, 7.842, 1.006], [2.287, 5.366, 4.157], [5.182, 7.378, 7.173], [7.027, 2.712, 10.384], [2.591, 8.707, 0.3], [3.514, 2.978, 9.667], [6.335, 4.26, 8.48], [8.498, 9.5, 8.019], [4.638, 3.457, 1.283], [4.706, 0.757, 0.238], [10.726, 7.658, 9.59], [7.434, 10.661, 3.165], [1.992, 1.633, 5.516], [0.482, 3.949, 2.569], [10.548, 6.468, 7.121], [0.695, 9.59, 6.961], [0.602, 4.348, 9.115], [9.352, 1.902, 9.528], [2.433, 7.194, 8.774], [6.664, 0.059, 5.888], [7.383, 2.096, 7.413], [8.292, 2.033, 4.869], [6.381, 5.309, 0.524], [9.266, 10.075, 5.344], [2.622, 7.348, 6.062], [3.199, 8.246, 3.068], [0.066, 1.414, 3.783], [9.586, 3.799, 7.344], [4.797, 0.894, 3.129], [5.785, 5.907, 3.374], [4.903, 7.959, 9.885], [3.808, 6.234, 1.637], [1.74, 2.243, 0.636], [7.936, 10.465, 0.234], [10.576, 9.794, 1.733], [9.358, 2.13, 1.48], [4.64, 4.921, 6.278], [4.556, 1.804, 7.504]], "Sn": [[3.311, 8.843, 4.962], [8.214, 3.422, 8.782], [1.048, 6.051, 5.561], [5.794, 3.334, 6.751], [1.573, 9.055, 2.158], [6.686, 8.306, 8.142], [6.637, 1.618, 3.704], [9.571, 6.838, 2.839], [4.415, 9.776, 10.367], [7.514, 9.233, 1.77], [3.604, 6.119, 7.521], [0.455, 0.15, 5.367], [5.303, 3.9, 10.194], [3.35, 6.821, 10.562], [8.989, 3.837, 5.439], [3.553, 1.675, 1.621], [1.896, 5.451, 2.268]]}}, "run_times": ["melt and quench on the learned potential PET-MAD-S 1.6 (with VASP's single points, to correct its pressure), 6 runs (98 to 101 atoms): 2,105 to 12,547 s each on 16 vCPUs (AMD EPYC, Intel Xeon).", "r²SCAN+rVV10 relaxation in VASP, 6 runs (98 to 101 atoms): 469 to 4,863 s each on 16 vCPUs (AMD EPYC, Intel Xeon).", "r²SCAN response to a field in VASP, 4 runs (98 to 101 atoms): 2,648 to 4,264 s each on 16 vCPUs (AMD EPYC).", "r²SCAN+rVV10 force constants in VASP, 4 runs (98 to 101 atoms): 1,641 to 6,015 s each on 16 vCPUs (AMD EPYC, Intel Xeon).", "r²SCAN+rVV10 elastic constants in VASP, 6 runs (98 to 101 atoms): 2,121 to 5,110 s each on 16 vCPUs (AMD EPYC, Intel Xeon).", "HSE06 levels in VASP, 4 runs (98 to 101 atoms): 326 to 417 s each on 16 vCPUs (AMD EPYC, Intel Xeon).", "r²SCAN optical spectrum in VASP, 4 runs (98 to 101 atoms): 1,647 to 2,015 s each on 16 vCPUs (AMD EPYC, Intel Xeon)."]}